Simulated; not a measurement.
{"material": "Hf₂Ni on 3C-SiC(001)", "family": "contacts to silicon carbide", "design": {"semiconductor": "3C-SiC", "face": "(001)", "contact": "Hf2Ni"}, "name": "Hf₂Ni on 3C-SiC(001)", "semiconductor": "3C-SiC", "semiconductor_face": "(001)", "contact": "Hf2Ni", "contact_structure": "relaxed from COD 1524523", "contact_space_group": "I4/mcm", "spin": "none, so any magnetic order is left out", "terminating_element": null, "segregated_element": null, "method": "Periodic cells of alternating semiconductor and contact, each with two interfaces and its own orientation of the contact, which takes the strain. The learned potential PET-MAD chose each cell's endings and arrangement. Our DFT code then relaxed all but the semiconductor's middle in r²SCAN (PAW, 480 eV). A barrier joins r²SCAN's Fermi level to the bulk's HSE06 band edges through the electrostatic potential in that middle, with spin–orbit coupling in the valence edge. It and the interface energy are means of the cell's two interfaces. The interface energy is against the bulk semiconductor and the strained contact, whose strain energy is the learned potential's, at the chemical potentials given, which are in the middle of any range that is left free, and against the pure element for any added atoms. That with no reservoir has each cell at the potentials that favour it least, of those that the two crystals allow. A relaxation has settled once its forces are under 0.12 eV/Å and the next step promises under 0.03 eV, or once they are under 0.35 eV/Å and two steps have gained under 0.03 eV.", "check_against_measurements": {"summary": "This method failed its comparison with measurements on such contacts. Against 8 published barriers of cleanly laid or reacted contacts on bare 6H-SiC, it was 0.39 eV off (root mean square), and 0.18 eV too high on average. Seven more, on oxygen-covered 3C-SiC, were 0.71 eV too low. Over all 15, the difference between two contacts was 0.51 eV off, which is worse than the 0.41 eV of predicting none, and had the right sign in only 12 of 23 pairs that differ by 0.2 eV or more. Most compounds, and interface energies, are unchecked. The calculated gaps are 0.11 to 0.14 eV under the measured ones in Hara's thesis (Kyoto University). So these values are this method's, and aren't known to be a real contact's.", "properties": {}}, "notes": ["every interface is clean and at 0 K; the search lets the outer 3 to 4 Å of each crystal mix, which for a reactive metal can take up most or all of the contact, as that may be only 11 Å thick", "the search is short and can miss the lowest arrangement, and the barriers have no image lowering or band bending", "the k-mesh is shifted to leave out the zone's centre, so states at a band's very edge aren't sampled; a negative barrier means that the Fermi level lies in the band, and its size is rough", "VASP supplied the band edges' small steps from the k-mesh to the true extrema, and the spin–orbit shift"], "electron_barrier_eV": 0.5, "hole_barrier_eV": 1.72, "hse06_band_gap_eV": 2.22, "interface_energy_J_per_m2": 1.21, "interface_energy_with_no_reservoir_J_per_m2": 1.33, "values_are": "means over the cells", "cells_without_a_result": 0, "barrier_standard_error_eV": 0.19, "barrier_standard_error_is": "from the 0.27 eV by which such a contact's cells usually scatter", "chemical_potentials_against_the_elements_eV": {"Si": -0.36, "C": -0.36, "Hf": -0.24, "Ni": -0.48}, "cells": [{"contact_face": "(001)", "contact_strains_percent": [-3.4, -3.4], "area_angstrom2": 37.9, "formula": "C37Hf20Ni10Si36", "electron_barrier_eV": 0.61, "hole_barrier_eV": 1.61, "interface_energy_J_per_m2": 0.97, "k_mesh": [4, 4, 1], "largest_force_eV_per_angstrom": 0.099, "relaxation_settled": true, "thickest_mixed_layer_angstrom": 0.8, "contact_atoms": 30, "contact_atoms_over_3.6_angstrom_from_the_semiconductors": 18, "structure_from_the_learned_potential": {"lattice_angstrom": [[6.157, 0.0, 0.0], [0.0, 6.157, 0.0], [0.132, -1.815, 33.706]], "species": ["Ni", "Ni", "Hf", "Hf", "Hf", "Hf", "Ni", "C", "C", "Si", "Si", "Si", "Si", "C", "C", "C", "C", "Si", "Si", "Si", "Si", "C", "C", "C", "C", "Si", "Si", "Si", "Si", "C", "C", "C", "C", "Si", "Si", "Si", "Si", "C", "C", "C", "C", "Si", "Si", "Si", "Si", "C", "C", "C", "C", "Si", "Si", "Si", "Si", "C", "C", "C", "C", "Si", "Si", "Si", "Si", "C", "C", "C", "C", "Si", "Si", "Si", "Si", "C", "C", "C", "C", "Si", "Si", "Si", "Si", "C", "C", "Ni", "C", "Hf", "Hf", "Hf", "Hf", "Ni", "Ni", "Hf", "Hf", "Hf", "Hf", "Ni", "Ni", "Hf", "Hf", "Hf", "Hf", "Ni", "Ni", "Hf", "Hf", "Hf", "Hf"], "cartesian_positions_angstrom": [[5.256, 0.788, -12.375], [2.1, 3.797, -12.191], [3.119, 5.852, -10.9], [6.081, 5.077, -10.818], [1.081, 1.842, -10.712], [4.152, 2.623, -10.672], [1.833, 3.864, -9.628], [1.503, 6.043, -9.326], [4.617, 6.165, -9.311], [6.008, 3.116, -8.253], [6.138, 0.01, -8.187], [3.072, 6.143, -8.18], [3.25, 3.069, -8.105], [0.0, 1.559, -7.117], [6.135, 4.637, -7.078], [3.079, 1.511, -7.07], [3.093, 4.628, -7.047], [1.532, 1.549, -6.004], [1.53, 4.611, -6.0], [4.627, 1.535, -5.989], [4.624, 4.627, -5.966], [1.533, 0.002, -4.913], [1.537, 3.078, -4.906], [4.624, 0.008, -4.889], [4.62, 3.076, -4.9], [3.079, 3.079, -3.81], [3.079, 0.0, -3.81], [6.157, 3.079, -3.81], [6.157, 0.0, -3.81], [3.079, 4.618, -2.721], [3.079, 1.539, -2.721], [6.157, 4.618, -2.721], [6.157, 1.539, -2.721], [4.618, 1.539, -1.633], [4.618, 4.618, -1.633], [1.539, 1.539, -1.633], [1.539, 4.618, -1.633], [4.618, 3.079, -0.544], [4.618, 0.0, -0.544], [1.539, 3.079, -0.544], [1.539, 0.0, -0.544], [0.0, 0.0, 0.544], [0.0, 3.079, 0.544], [3.079, 0.0, 0.544], [3.079, 3.079, 0.544], [0.0, 1.539, 1.633], [0.0, 4.618, 1.633], [3.079, 1.539, 1.633], [3.079, 4.618, 1.633], [1.539, 4.618, 2.721], [1.539, 1.539, 2.721], [4.618, 4.618, 2.721], [4.618, 1.539, 2.721], [1.539, 0.0, 3.81], [1.539, 3.079, 3.81], [4.618, 0.0, 3.81], [4.618, 3.079, 3.81], [3.084, 3.077, 4.899], [3.084, -0.001, 4.898], [6.152, 3.072, 4.902], [6.154, 0.003, 4.896], [6.147, 4.621, 5.976], [3.088, 4.617, 5.989], [3.089, 1.537, 5.997], [6.15, 1.531, 6.006], [1.532, 4.622, 7.041], [1.552, 1.534, 7.075], [4.626, 4.62, 7.086], [4.609, 1.526, 7.112], [1.526, 3.096, 8.128], [1.534, 6.138, 8.136], [4.649, 3.08, 8.182], [4.604, 6.14, 8.228], [3.074, 3.239, 9.198], [0.034, 0.012, 9.243], [0.036, 3.046, 9.27], [3.016, 5.983, 9.339], [0.078, 4.646, 10.397], [0.094, 1.494, 10.396], [2.262, 1.786, 10.701], [5.209, 4.971, 11.464], [4.283, 0.923, 11.792], [3.261, 4.02, 11.811], [1.094, 6.094, 11.945], [0.214, 3.023, 12.043], [2.266, 1.974, 13.32], [5.333, 5.062, 13.454], [3.279, 6.11, 14.64], [4.303, 3.001, 14.629], [1.248, 4.041, 14.697], [0.209, 0.973, 14.687], [2.275, 1.976, 16.046], [5.319, 5.062, 16.032], [0.206, 3.012, 17.401], [1.231, 6.082, 17.402], [4.307, 0.946, 17.416], [3.294, 4.025, 17.401], [5.324, 5.076, 18.731], [2.264, 1.966, 18.769], [3.272, 6.091, 20.208], [4.299, 3.002, 20.138], [1.23, 4.022, 20.102], [0.236, 0.982, 20.145]]}, "structure_relaxed_in_r2scan": {"lattice_angstrom": [[6.157, 0.0, 0.0], [0.0, 6.157, 0.0], [0.129, -1.826, 33.788]], "species": ["Ni", "Ni", "Hf", "Hf", "Hf", "Hf", "Ni", "C", "C", "Si", "Si", "Si", "Si", "C", "C", "C", "C", "Si", "Si", "Si", "Si", "C", "C", "C", "C", "Si", "Si", "Si", "Si", "C", "C", "C", "C", "Si", "Si", "Si", "Si", "C", "C", "C", "C", "Si", "Si", "Si", "Si", "C", "C", "C", "C", "Si", "Si", "Si", "Si", "C", "C", "C", "C", "Si", "Si", "Si", "Si", "C", "C", "C", "C", "Si", "Si", "Si", "Si", "C", "C", "C", "C", "Si", "Si", "Si", "Si", "C", "C", "Ni", "C", "Hf", "Hf", "Hf", "Hf", "Ni", "Ni", "Hf", "Hf", "Hf", "Hf", "Ni", "Ni", "Hf", "Hf", "Hf", "Hf", "Ni", "Ni", "Hf", "Hf", "Hf", "Hf"], "cartesian_positions_angstrom": [[5.254, 0.79, -12.421], [2.105, 3.794, -12.266], [3.141, 5.801, -10.856], [6.088, 5.088, -10.846], [1.135, 1.797, -10.786], [4.171, 2.608, -10.704], [1.778, 3.793, -9.694], [1.506, 6.038, -9.319], [4.618, 6.136, -9.305], [6.044, 3.11, -8.261], [6.14, 0.007, -8.177], [3.072, 6.142, -8.165], [3.222, 3.086, -8.139], [-0.002, 1.557, -7.117], [6.132, 4.63, -7.082], [3.08, 1.527, -7.083], [3.097, 4.63, -7.042], [1.533, 1.548, -6.008], [1.53, 4.611, -5.998], [4.623, 1.536, -5.993], [4.623, 4.63, -5.964], [1.533, 0.002, -4.909], [1.536, 3.077, -4.904], [4.624, 0.01, -4.886], [4.619, 3.076, -4.9], [3.079, 3.079, -3.81], [3.079, 0.0, -3.81], [6.157, 3.079, -3.81], [6.157, 0.0, -3.81], [3.079, 4.618, -2.721], [3.079, 1.539, -2.721], [6.157, 4.618, -2.721], [6.157, 1.539, -2.721], [4.618, 1.539, -1.633], [4.618, 4.618, -1.633], [1.539, 1.539, -1.633], [1.539, 4.618, -1.633], [4.618, 3.079, -0.544], [4.618, 0.0, -0.544], [1.539, 3.079, -0.544], [1.539, 0.0, -0.544], [0.0, 0.0, 0.544], [0.0, 3.079, 0.544], [3.079, 0.0, 0.544], [3.079, 3.079, 0.544], [0.0, 1.539, 1.633], [0.0, 4.618, 1.633], [3.079, 1.539, 1.633], [3.079, 4.618, 1.633], [1.539, 4.618, 2.721], [1.539, 1.539, 2.721], [4.618, 4.618, 2.721], [4.618, 1.539, 2.721], [1.539, 0.0, 3.81], [1.539, 3.079, 3.81], [4.618, 0.0, 3.81], [4.618, 3.079, 3.81], [3.083, 3.078, 4.902], [3.082, 0.001, 4.901], [6.151, 3.074, 4.9], [6.152, 0.005, 4.893], [6.143, 4.624, 5.967], [3.085, 4.618, 5.989], [3.084, 1.539, 6.0], [6.149, 1.531, 5.999], [1.522, 4.628, 7.037], [1.542, 1.536, 7.078], [4.626, 4.622, 7.084], [4.611, 1.529, 7.112], [1.518, 3.107, 8.125], [1.532, 6.136, 8.141], [4.641, 3.084, 8.181], [4.604, 6.141, 8.224], [3.066, 3.233, 9.202], [0.028, 0.015, 9.244], [0.029, 3.052, 9.265], [3.021, 6.005, 9.342], [0.078, 4.657, 10.415], [0.113, 1.51, 10.386], [2.352, 1.764, 10.73], [5.219, 5.012, 11.521], [4.327, 0.956, 11.844], [3.261, 4.045, 11.786], [1.103, 6.124, 11.939], [0.231, 3.05, 12.021], [2.288, 1.973, 13.368], [5.359, 5.061, 13.491], [3.286, 6.088, 14.658], [4.305, 2.991, 14.628], [1.252, 4.011, 14.721], [0.228, 0.936, 14.707], [2.279, 1.972, 16.07], [5.327, 5.054, 16.052], [0.22, 3.028, 17.421], [1.212, 6.111, 17.444], [4.299, 0.942, 17.42], [3.3, 4.023, 17.416], [5.323, 5.063, 18.723], [2.264, 1.977, 18.811], [3.312, 6.1, 20.225], [4.276, 3.012, 20.184], [1.2, 4.022, 20.135], [0.238, 0.968, 20.196]]}}, {"contact_face": "(101)", "contact_strains_percent": [-0.5, -3.4], "area_angstrom2": 75.8, "formula": "C86Hf36Ni20Si88", "electron_barrier_eV": 0.39, "hole_barrier_eV": 1.83, "interface_energy_J_per_m2": 1.44, "rough_electron_barriers_at_the_semiconductors_upper_and_lower_faces_from_the_field_in_its_middle_eV": [0.3, 0.48], "k_mesh": [4, 2, 1], "largest_force_eV_per_angstrom": 0.124, "relaxation_settled": true, "thickest_mixed_layer_angstrom": 0.1, "contact_atoms": 56, "contact_atoms_over_3.6_angstrom_from_the_semiconductors": 31, "structure_from_the_learned_potential": {"lattice_angstrom": [[-6.157, 0.0, 0.0], [-3.079, -12.314, 0.0], [-2.182, -2.486, 36.727]], "species": ["Hf", "Hf", "Hf", "Ni", "Ni", "Ni", "Hf", "Hf", "Hf", "Hf", "Hf", "Ni", "Ni", "Hf", "Ni", "Hf", "Hf", "Hf", "Ni", "Ni", "Si", "Si", "Si", "Si", "Si", "Si", "Si", "Si", "C", "C", "C", "C", "C", "C", "C", "C", "Si", "Si", "Si", "Si", "Si", "Si", "Si", "Si", "C", "C", "C", "C", "C", "C", "C", "C", "Si", "Si", "Si", "Si", "Si", "Si", "Si", "Si", "C", "C", "C", "C", "C", "C", "C", "C", "Si", "Si", "Si", "Si", "Si", "Si", "Si", "Si", "C", "C", "C", "C", "C", "C", "C", "C", "Si", "Si", "Si", "Si", "Si", "Si", "Si", "Si", "C", "C", "C", "C", "C", "C", "C", "C", "Si", "Si", "Si", "Si", "Si", "Si", "Si", "Si", "C", "C", "C", "C", "C", "C", "C", "C", "Si", "Si", "Si", "Si", "Si", "Si", "Si", "Si", "C", "C", "C", "C", "C", "C", "C", "C", "Si", "Si", "Si", "Si", "Si", "Si", "Si", "Si", "C", "C", "C", "C", "C", "C", "C", "C", "Si", "Si", "Si", "Si", "Si", "Si", "Si", "Si", "C", "C", "C", "C", "C", "C", "C", "C", "Si", "Si", "Si", "Si", "Si", "Si", "Si", "Si", "C", "C", "C", "C", "C", "C", "C", "C", "Si", "Si", "Si", "Si", "Si", "Si", "Si", "Si", "C", "C", "C", "C", "Ni", "C", "C", "Hf", "Hf", "Hf", "Ni", "Ni", "Hf", "Hf", "Hf", "Hf", "Hf", "Hf", "Ni", "Ni", "Ni", "Hf", "Hf", "Hf", "Hf", "Hf", "Hf", "Ni", "Ni", "Ni", "Hf", "Hf", "Hf", "Hf", "Hf", "Hf", "Ni", "Ni", "Ni", "Hf", "Hf", "Hf"], "cartesian_positions_angstrom": [[-2.448, -4.351, -17.268], [-5.533, -0.235, -17.251], [-5.568, -8.425, -16.938], [-6.529, -2.705, -16.886], [-6.498, -10.88, -16.773], [-3.451, -6.894, -16.751], [-5.463, -5.203, -16.594], [-2.399, -1.031, -16.557], [-2.574, -9.318, -16.39], [-7.517, -6.711, -15.044], [-4.479, -2.722, -15.042], [-3.372, -5.275, -14.835], [-6.72, -9.257, -14.691], [-4.601, -10.902, -14.57], [-0.31, -1.053, -14.734], [-7.566, -11.777, -14.654], [-1.429, -3.534, -14.649], [-4.551, -7.655, -14.039], [-5.552, -5.013, -14.03], [-2.533, -1.217, -13.975], [-2.757, -9.344, -12.729], [-2.795, -6.033, -12.617], [-5.839, -3.018, -12.541], [-6.405, -9.316, -12.514], [-3.327, -2.994, -12.51], [-5.958, -0.075, -12.497], [-6.508, -6.181, -12.441], [-6.438, -12.284, -12.327], [-3.11, -7.702, -11.618], [-6.155, -7.742, -11.471], [-6.126, -4.604, -11.448], [-3.094, -10.784, -11.467], [-3.047, -4.558, -11.448], [-6.135, -1.554, -11.372], [-6.172, -10.75, -11.339], [-3.084, -1.52, -11.332], [-4.605, -7.714, -10.42], [-7.738, -7.699, -10.413], [-4.593, -4.627, -10.369], [-1.522, -4.564, -10.362], [-4.607, -10.759, -10.347], [-1.526, -1.534, -10.32], [-7.739, -10.772, -10.305], [-4.623, -1.543, -10.266], [-1.545, -6.153, -9.316], [-4.604, -6.182, -9.308], [-4.612, -9.216, -9.28], [-7.73, -9.207, -9.277], [-4.608, -12.296, -9.25], [-4.612, -3.106, -9.236], [-1.527, -3.067, -9.236], [-7.71, -12.301, -9.215], [-6.155, -6.166, -8.206], [-3.075, -6.16, -8.193], [-6.165, -9.218, -8.19], [-3.092, -9.218, -8.164], [-3.071, -3.083, -8.156], [-6.152, -12.302, -8.156], [-6.151, -3.086, -8.152], [-3.088, -12.306, -8.14], [-6.16, -7.69, -7.095], [-6.156, -4.636, -7.089], [-3.075, -4.629, -7.085], [-6.159, -10.754, -7.086], [-3.081, -7.684, -7.083], [-3.076, -1.535, -7.075], [-3.085, -10.758, -7.072], [-6.157, -1.541, -7.068], [-4.616, -4.625, -5.994], [-1.537, -4.627, -5.992], [-7.697, -7.692, -5.993], [-4.621, -7.69, -5.993], [-7.697, -10.765, -5.989], [-4.615, -1.538, -5.985], [-4.623, -10.764, -5.986], [-1.539, -1.54, -5.983], [-7.696, -9.23, -4.902], [-1.539, -6.159, -4.9], [-1.539, -3.084, -4.902], [-4.62, -9.228, -4.901], [-4.619, -6.157, -4.9], [-4.617, -3.082, -4.904], [-4.617, 0.005, -4.902], [-1.541, 0.005, -4.902], [-6.157, -12.314, -3.81], [-6.157, -9.236, -3.81], [-6.157, -6.157, -3.81], [-3.079, -12.314, -3.81], [-3.079, -9.236, -3.81], [-3.079, -6.157, -3.81], [-3.079, -3.079, -3.81], [-6.157, -3.079, -3.81], [-6.157, -10.775, -2.721], [-6.157, -7.696, -2.721], [-6.157, -4.618, -2.721], [-3.079, -10.775, -2.721], [-3.079, -7.696, -2.721], [-3.079, -4.618, -2.721], [-3.079, -1.539, -2.721], [-6.157, -1.539, -2.721], [-1.539, -1.539, -1.633], [-4.618, -10.775, -1.633], [-4.618, -7.696, -1.633], [-4.618, -1.539, -1.633], [-7.696, -10.775, -1.633], [-7.696, -7.696, -1.633], [-1.539, -4.618, -1.633], [-4.618, -4.618, -1.633], [-1.539, 0.0, -0.544], [-4.618, -9.236, -0.544], [-4.618, -6.157, -0.544], [-4.618, 0.0, -0.544], [-7.696, -9.236, -0.544], [-1.539, -6.157, -0.544], [-1.539, -3.079, -0.544], [-4.618, -3.079, -0.544], [-6.157, -3.079, 0.544], [-3.079, -12.314, 0.544], [-3.079, -9.236, 0.544], [-3.079, -3.079, 0.544], [-6.157, -12.314, 0.544], [-6.157, -9.236, 0.544], [-6.157, -6.157, 0.544], [-3.079, -6.157, 0.544], [-6.157, -1.539, 1.633], [-3.079, -10.775, 1.633], [-3.079, -7.696, 1.633], [-3.079, -1.539, 1.633], [-6.157, -10.775, 1.633], [-6.157, -7.696, 1.633], [-6.157, -4.618, 1.633], [-3.079, -4.618, 1.633], [-4.618, -4.618, 2.721], [-4.618, -1.539, 2.721], [-7.696, -10.775, 2.721], [-1.539, -4.618, 2.721], [-1.539, -1.539, 2.721], [-4.618, -10.775, 2.721], [-4.618, -7.696, 2.721], [-7.696, -7.696, 2.721], [-4.618, -3.079, 3.81], [-7.696, -12.314, 3.81], [-7.696, -9.236, 3.81], [-1.539, -3.079, 3.81], [-4.618, -12.314, 3.81], [-4.618, -9.236, 3.81], [-4.618, -6.157, 3.81], [-1.539, -6.157, 3.81], [-3.075, -6.153, 4.875], [-3.077, -3.069, 4.902], [-6.16, -12.321, 4.917], [-6.158, -6.156, 4.87], [-6.161, -3.071, 4.901], [-3.078, -12.314, 4.917], [-3.076, -9.251, 4.895], [-6.156, -9.249, 4.891], [-6.154, -7.697, 5.943], [-3.06, -7.701, 5.943], [-6.16, -4.63, 5.959], [-3.079, -4.616, 5.964], [-6.158, -10.781, 6.021], [-6.171, -1.53, 6.028], [-3.084, -1.542, 6.04], [-3.077, -10.778, 6.04], [-4.607, -7.674, 6.983], [-7.683, -7.694, 7.021], [-4.624, -4.627, 7.031], [-1.538, -4.649, 7.035], [-4.642, -1.549, 7.126], [-4.634, -10.785, 7.127], [-7.678, -10.76, 7.134], [-1.54, -1.543, 7.148], [-4.576, -6.169, 8.081], [-4.626, -9.173, 8.095], [-1.548, -6.195, 8.108], [-1.534, -3.148, 8.156], [-4.665, -3.128, 8.173], [-7.68, -9.172, 8.205], [-7.698, -12.312, 8.233], [-4.662, -12.313, 8.308], [-6.131, -6.195, 9.176], [-3.09, -3.226, 9.189], [-3.151, -9.077, 9.198], [-6.07, -8.816, 9.212], [-3.073, -6.227, 9.224], [-6.207, -3.377, 9.286], [-3.049, -12.126, 9.324], [-3.175, -0.118, 9.448], [-3.137, -10.544, 10.246], [-3.113, -1.792, 10.266], [-2.997, -4.733, 10.271], [-3.141, -7.654, 10.507], [-5.563, -7.57, 11.07], [-6.382, -11.457, 11.1], [-6.35, -3.064, 11.131], [-4.928, -4.948, 11.287], [-7.713, -9.335, 11.312], [-1.466, -1.045, 11.455], [-8.584, -11.776, 11.596], [-2.453, -3.425, 11.617], [-1.681, -6.01, 11.697], [-4.695, -10.081, 11.71], [-4.6, -1.808, 11.857], [-3.658, -7.554, 13.147], [-6.624, -11.64, 13.393], [-6.673, -3.467, 13.386], [-5.709, -5.935, 13.59], [-2.59, -10.017, 13.629], [-2.55, -1.83, 13.703], [-6.677, -8.397, 13.907], [-3.586, -4.338, 13.961], [-0.461, -0.166, 14.088], [-1.567, -5.958, 15.333], [-4.642, -10.001, 15.386], [-4.614, -1.844, 15.417], [-5.648, -4.322, 15.718], [-2.569, -8.412, 15.674], [-2.57, -0.193, 15.788], [-4.644, -6.825, 16.003], [-7.727, -10.897, 16.109], [-1.56, -2.688, 16.131], [-3.578, -4.341, 17.43], [-6.648, -8.434, 17.44], [-0.538, -0.189, 17.526], [-5.637, -2.7, 17.81], [-2.57, -6.83, 17.739], [-5.698, -10.928, 17.899], [-6.653, -5.21, 18.108], [-3.588, -9.329, 18.175], [-3.621, -1.06, 18.173]]}, "structure_relaxed_in_r2scan": {"lattice_angstrom": [[-6.157, 0.0, 0.0], [-3.079, -12.314, 0.0], [-2.315, -2.622, 36.86]], "species": ["Hf", "Hf", "Hf", "Ni", "Ni", "Ni", "Hf", "Hf", "Hf", "Hf", "Hf", "Ni", "Ni", "Hf", "Ni", "Hf", "Hf", "Hf", "Ni", "Ni", "Si", "Si", "Si", "Si", "Si", "Si", "Si", "Si", "C", "C", "C", "C", "C", "C", "C", "C", "Si", "Si", "Si", "Si", "Si", "Si", "Si", "Si", "C", "C", "C", "C", "C", "C", "C", "C", "Si", "Si", "Si", "Si", "Si", "Si", "Si", "Si", "C", "C", "C", "C", "C", "C", "C", "C", "Si", "Si", "Si", "Si", "Si", "Si", "Si", "Si", "C", "C", "C", "C", "C", "C", "C", "C", "Si", "Si", "Si", "Si", "Si", "Si", "Si", "Si", "C", "C", "C", "C", "C", "C", "C", "C", "Si", "Si", "Si", "Si", "Si", "Si", "Si", "Si", "C", "C", "C", "C", "C", "C", "C", "C", "Si", "Si", "Si", "Si", "Si", "Si", "Si", "Si", "C", "C", "C", "C", "C", "C", "C", "C", "Si", "Si", "Si", "Si", "Si", "Si", "Si", "Si", "C", "C", "C", "C", "C", "C", "C", "C", "Si", "Si", "Si", "Si", "Si", "Si", "Si", "Si", "C", "C", "C", "C", "C", "C", "C", "C", "Si", "Si", "Si", "Si", "Si", "Si", "Si", "Si", "C", "C", "C", "C", "C", "C", "C", "C", "Si", "Si", "Si", "Si", "Si", "Si", "Si", "Si", "C", "C", "C", "C", "Ni", "C", "C", "Hf", "Hf", "Hf", "Ni", "Ni", "Hf", "Hf", "Hf", "Hf", "Hf", "Hf", "Ni", "Ni", "Ni", "Hf", "Hf", "Hf", "Hf", "Hf", "Hf", "Ni", "Ni", "Ni", "Hf", "Hf", "Hf", "Hf", "Hf", "Hf", "Ni", "Ni", "Ni", "Hf", "Hf", "Hf"], "cartesian_positions_angstrom": [[-2.338, -4.237, -17.319], [-5.449, -0.106, -17.346], [-5.449, -8.306, -17.14], [-6.403, -2.574, -17.002], [-6.404, -10.788, -16.906], [-3.31, -6.775, -16.898], [-5.355, -5.083, -16.684], [-2.382, -0.922, -16.677], [-2.442, -9.175, -16.541], [-7.408, -6.571, -15.117], [-4.379, -2.634, -15.02], [-3.281, -5.184, -14.919], [-6.554, -9.186, -14.848], [-4.482, -10.779, -14.844], [-0.17, -0.924, -14.947], [-7.501, -11.587, -14.659], [-1.333, -3.349, -14.726], [-4.452, -7.612, -14.24], [-5.468, -5.023, -14.127], [-2.373, -0.905, -14.122], [-2.815, -9.342, -12.666], [-2.779, -6.021, -12.645], [-5.953, -3.06, -12.531], [-6.414, -9.296, -12.59], [-3.16, -2.99, -12.54], [-5.991, -0.056, -12.561], [-6.432, -6.144, -12.48], [-6.382, -12.31, -12.363], [-3.101, -7.683, -11.613], [-6.172, -7.728, -11.495], [-6.126, -4.603, -11.411], [-3.101, -10.799, -11.463], [-3.035, -4.564, -11.457], [-6.129, -1.546, -11.407], [-6.18, -10.748, -11.384], [-3.079, -1.528, -11.335], [-4.615, -7.708, -10.435], [-7.725, -7.699, -10.411], [-4.58, -4.628, -10.366], [-1.522, -4.576, -10.346], [-4.62, -10.768, -10.362], [-1.516, -1.528, -10.326], [-7.728, -10.778, -10.322], [-4.621, -1.547, -10.284], [-1.543, -6.16, -9.302], [-4.601, -6.18, -9.303], [-4.616, -9.218, -9.291], [-7.727, -9.215, -9.279], [-4.61, -12.297, -9.248], [-4.608, -3.099, -9.238], [-1.524, -3.065, -9.237], [-7.705, -12.308, -9.225], [-6.15, -6.169, -8.204], [-3.074, -6.166, -8.192], [-6.162, -9.223, -8.197], [-3.094, -9.224, -8.176], [-3.068, -3.081, -8.159], [-6.152, -12.308, -8.162], [-6.148, -3.087, -8.155], [-3.084, -12.308, -8.15], [-6.159, -7.694, -7.096], [-6.154, -4.636, -7.088], [-3.074, -4.63, -7.086], [-6.159, -10.76, -7.09], [-3.08, -7.691, -7.085], [-3.076, -1.536, -7.074], [-3.083, -10.762, -7.077], [-6.154, -1.54, -7.07], [-4.615, -4.628, -5.994], [-1.536, -4.629, -5.993], [-7.696, -7.697, -5.997], [-4.62, -7.696, -5.997], [-7.696, -10.768, -5.992], [-4.615, -1.54, -5.986], [-4.621, -10.766, -5.992], [-1.537, -1.542, -5.986], [-7.696, -9.233, -4.901], [-1.54, -6.162, -4.9], [-1.539, -3.084, -4.901], [-4.62, -9.232, -4.899], [-4.619, -6.162, -4.9], [-4.618, -3.083, -4.902], [-4.618, 0.003, -4.9], [-1.541, 0.003, -4.902], [-6.157, -12.314, -3.81], [-6.157, -9.236, -3.81], [-6.157, -6.157, -3.81], [-3.079, -12.314, -3.81], [-3.079, -9.236, -3.81], [-3.079, -6.157, -3.81], [-3.079, -3.079, -3.81], [-6.157, -3.079, -3.81], [-6.157, -10.775, -2.721], [-6.157, -7.696, -2.721], [-6.157, -4.618, -2.721], [-3.079, -10.775, -2.721], [-3.079, -7.696, -2.721], [-3.079, -4.618, -2.721], [-3.079, -1.539, -2.721], [-6.157, -1.539, -2.721], [-1.539, -1.539, -1.633], [-4.618, -10.775, -1.633], [-4.618, -7.696, -1.633], [-4.618, -1.539, -1.633], [-7.696, -10.775, -1.633], [-7.696, -7.696, -1.633], [-1.539, -4.618, -1.633], [-4.618, -4.618, -1.633], [-1.539, 0.0, -0.544], [-4.618, -9.236, -0.544], [-4.618, -6.157, -0.544], [-4.618, 0.0, -0.544], [-7.696, -9.236, -0.544], [-1.539, -6.157, -0.544], [-1.539, -3.079, -0.544], [-4.618, -3.079, -0.544], [-6.157, -3.079, 0.544], [-3.079, -12.314, 0.544], [-3.079, -9.236, 0.544], [-3.079, -3.079, 0.544], [-6.157, -12.314, 0.544], [-6.157, -9.236, 0.544], [-6.157, -6.157, 0.544], [-3.079, -6.157, 0.544], [-6.157, -1.539, 1.633], [-3.079, -10.775, 1.633], [-3.079, -7.696, 1.633], [-3.079, -1.539, 1.633], [-6.157, -10.775, 1.633], [-6.157, -7.696, 1.633], [-6.157, -4.618, 1.633], [-3.079, -4.618, 1.633], [-4.618, -4.618, 2.721], [-4.618, -1.539, 2.721], [-7.696, -10.775, 2.721], [-1.539, -4.618, 2.721], [-1.539, -1.539, 2.721], [-4.618, -10.775, 2.721], [-4.618, -7.696, 2.721], [-7.696, -7.696, 2.721], [-4.618, -3.079, 3.81], [-7.696, -12.314, 3.81], [-7.696, -9.236, 3.81], [-1.539, -3.079, 3.81], [-4.618, -12.314, 3.81], [-4.618, -9.236, 3.81], [-4.618, -6.157, 3.81], [-1.539, -6.157, 3.81], [-3.074, -6.154, 4.879], [-3.079, -3.066, 4.906], [-6.16, -12.319, 4.923], [-6.158, -6.156, 4.874], [-6.162, -3.07, 4.907], [-3.079, -12.314, 4.922], [-3.075, -9.252, 4.9], [-6.155, -9.247, 4.895], [-6.149, -7.694, 5.942], [-3.056, -7.7, 5.944], [-6.164, -4.629, 5.959], [-3.082, -4.615, 5.96], [-6.159, -10.775, 6.02], [-6.178, -1.53, 6.029], [-3.09, -1.541, 6.04], [-3.076, -10.778, 6.037], [-4.602, -7.671, 6.987], [-7.675, -7.688, 7.028], [-4.624, -4.622, 7.034], [-1.546, -4.642, 7.038], [-4.65, -1.546, 7.137], [-4.632, -10.783, 7.13], [-7.681, -10.764, 7.14], [-1.55, -1.542, 7.159], [-4.575, -6.169, 8.078], [-4.61, -9.167, 8.094], [-1.544, -6.184, 8.11], [-1.544, -3.146, 8.166], [-4.679, -3.129, 8.177], [-7.665, -9.166, 8.195], [-7.715, -12.306, 8.24], [-4.686, -12.309, 8.304], [-6.127, -6.134, 9.168], [-3.108, -3.228, 9.204], [-3.135, -9.072, 9.213], [-6.055, -8.922, 9.238], [-3.075, -6.217, 9.229], [-6.213, -3.434, 9.287], [-3.078, -12.128, 9.337], [-3.199, -0.134, 9.456], [-3.15, -10.534, 10.257], [-3.132, -1.792, 10.291], [-3.047, -4.731, 10.28], [-3.09, -7.641, 10.485], [-5.653, -7.544, 11.002], [-6.435, -11.482, 11.11], [-6.347, -3.104, 11.145], [-4.937, -4.968, 11.34], [-7.743, -9.31, 11.318], [-1.441, -1.109, 11.455], [-8.581, -11.805, 11.577], [-2.434, -3.464, 11.65], [-1.773, -6.053, 11.72], [-4.734, -10.225, 11.717], [-4.587, -1.87, 11.912], [-3.758, -7.611, 13.154], [-6.668, -11.671, 13.401], [-6.669, -3.506, 13.407], [-5.796, -5.968, 13.637], [-2.688, -10.028, 13.638], [-2.546, -1.859, 13.742], [-6.766, -8.422, 13.94], [-3.603, -4.413, 13.986], [-0.469, -0.206, 14.099], [-1.582, -6.002, 15.393], [-4.675, -10.04, 15.356], [-4.607, -1.875, 15.4], [-5.635, -4.365, 15.756], [-2.605, -8.446, 15.708], [-2.561, -0.225, 15.794], [-4.662, -6.857, 16.043], [-7.73, -10.923, 16.123], [-1.541, -2.718, 16.15], [-3.603, -4.37, 17.45], [-6.701, -8.468, 17.481], [-0.564, -0.217, 17.537], [-5.675, -2.725, 17.844], [-2.626, -6.844, 17.797], [-5.731, -10.945, 17.886], [-6.688, -5.233, 18.164], [-3.63, -9.326, 18.186], [-3.668, -1.065, 18.171]]}}], "notes_on_the_results": {"notes": ["the search could add or remove atoms at the chemical potentials given, as if from a reservoir, and the interface energy includes what that gained; had the two crystals been their only source, with pure elements left over, the same cells would give 1.33 J/m², or less if those elements reacted in turn"]}, "run_times": ["structure search with the learned potential PET-MAD, 2 runs (103 to 230 atoms): 435 to 1,093 s each on 16 vCPUs (AMD EPYC, Intel Xeon).", "r²SCAN relaxation in our DFT code, 2 runs (103 to 230 atoms): 53 to 799 s each on 16 vCPUs (AMD EPYC, Intel Xeon).", "r²SCAN single point in our DFT code (103 atoms): 338 s on 16 vCPUs (AMD EPYC).", "r²SCAN single point in our DFT code (230 atoms): 216 s on 16 vCPUs (AMD EPYC)."]}